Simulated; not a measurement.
{"formula": "CdSe", "space_group": "P6_3mc", "property": "the optical frequencies, with the atoms that move in each", "method": {"name": "lattice dynamics at Γ, starting from the crystal as relaxed in PBE+D3", "program": "our DFT code", "run_in": "PBE+D3", "as_run": ["Our DFT code calculated the vibrations at Γ by perturbation theory in PBE+D3, for the relaxed crystal."], "in_general": "The harmonic frequencies at the zone centre of the primitive cell are calculated in the ground state's own method and magnetic order, for a metal or an insulator. They leave out the longitudinal shift, anharmonicity and the rest of the zone, so they can't show that a crystal is stable. Against 15 or more crystals' measurements, r²SCAN's and HSE06's highest frequency was typically 2 or 3% off, more if soft. Our DFT code gives the force constants, or VASP the forces on displaced atoms, from which our own scripts take them. The scripts impose the crystal's symmetry and the acoustic sum rule, and find the modes."}, "notes": ["Our DFT code calculated the vibrations at Γ by perturbation theory in PBE+D3, for the relaxed crystal."], "values": {"lowest_optical_vibration_at_Γ_in_cm⁻¹": 30, "highest_vibration_at_Γ_without_the_longitudinal_shift_in_cm⁻¹": 185}, "structure": {"cell": {"a": 4.322, "c": 7.062}, "sites": [["Cd", "2b", "1/3", "2/3", 0], ["Se", "2b", "1/3", "2/3", 0.3754]], "relaxed_in": "PBE+D3", "starting_structure": "a measured one from the Crystallography Open Database"}, "notes_on_the_results": {"notes": ["Optical vibrations at Γ in cm⁻¹, each with the element that has the largest share of its kinetic energy: 30 (×2, 65% Cd), 121 (84% Cd), 164 (59% Se), 168 (×2, 59% Se), 172 (×2, 65% Se), 185 (84% Se). In a polar crystal these are the transverse frequencies.", "Each element's frequency in cm⁻¹, if one of its atoms moved in every primitive cell, all in step, with the other atoms held, as a root mean square over sites and directions: Cd 111 and Se 141. The root mean square of all the frequencies at Γ, with the three acoustic ones as zero, is 127 cm⁻¹."]}, "run_times": {"this_calculation": ["Our DFT code, PBE+D3 DFPT Γ-point phonons with their ground state (4 atoms, 486 k-points): 45 s on 4 vCPUs (Intel Xeon).", "Our DFT code, PBE+D3 DFPT Γ-point phonons with their ground state (4 atoms, 1,764 k-points): 51 s on 16 vCPUs (Intel Xeon).", "Together these used 17 vCPU-minutes."]}}